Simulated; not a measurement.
{"formula": "AgNO3", "space_group": "R3c", "property": "point defect", "of": {"defect": "interstitial Cu"}, "method": {"name": "DD-RSH-CAM supercell at one k-point, with the atoms held where r²SCAN left them after a search in PBEsol, and corrected for its size", "program": "VASP 6.6.1, with our DFT code for the band gap and the permittivities, and pydefect 0.10.1 for the correction"}, "notes": ["Charges from +3 to −1 were calculated, in a supercell of 60 atoms whose images lie 9.6 Å apart. There, at one mean-value k-point, away from Γ, VASP relaxed ten defect structures with PBEsol, and then, with r²SCAN, the best at each charge that the defect held. A relaxation stops, often at its first step in the second functional, once it is predicted to gain under 4 meV more in the first or 8 meV in the second, and that gain is counted. One that runs out of steps may have up to 50 meV left. The size correction (after Kumagai and Oba) uses a static permittivity of 7.4 to 7.5 by axis.", "VASP then ran DD-RSH-CAM on four of the defect's structures and on the perfect cell, with the atoms held. Those are the states that were stable in r²SCAN or might become so, with any other spin that lay lowest in PBEsol but that neither of the two could hold, and the hybrid hasn't tested any other charge. The valence-band top is the perfect cell's highest level, moved by r²SCAN's step from its k-point to the true top, and the gap of 5.9 eV is DD-RSH-CAM's by our DFT code. DD-RSH-CAM's share of exact exchange falls from 100% at short range to 29% at long range, which is the inverse of the crystal's electronic permittivity, and is half way between at 0.3 Å.", "Each charge's spin was chosen at a k-point that splits degenerate levels, and in PBEsol unless another came close there, so a higher one may be the true one. Only its likeliest places were calculated, so a lower one may have been missed. Only the nearest neighbours are listed, so longer bonds may be left out.", "The remaining notes are on the crystal's structure and ground state.", "r²SCAN puts Cu's and Ag's filled d levels too high, so such a compound's gap is typically 0.8 to 1.5 eV too narrow, and can close."], "caution": "Some of these results are doubtful; see the notes after them.", "values": {"host_band_gap_eV": 5.91, "stable_charges": null, "transition_levels": [{"charges": "+2/+1", "above_valence_band_eV": 2.18, "below_conduction_band_eV": 3.74}, {"charges": "+1/0", "above_valence_band_eV": 4.5, "below_conduction_band_eV": 1.41}, {"charges": "0/-1", "above_valence_band_eV": null, "below_conduction_band_eV": null}]}, "structure": {"cell": {"a": 5.155, "c": 16.388}, "sites": [["Ag", "6a", 0, 0, 0], ["N", "6a", 0, 0, 0.2246], ["O", "18b", 0.1263, 0.3981, 0.3907]], "relaxed_in": "r²SCAN", "starting_structure": "a calculated one from the Materials Project"}, "ground_state": {"method": "r²SCAN", "program": "our DFT code", "energy_above_hull_meV_per_atom": 0, "magnetic_order": "none"}, "notes_on_the_results": {"notes": ["The study in r²SCAN has these doubts. At a charge of −1, but for the move of the conduction-band bottom to HSE06's, electrons are bound hardly more deeply than in the perfect crystal, if at all, and may lie on the host. So that charge isn't counted. Whether a charge more negative than +1 is stable isn't known, since that turns on an energy that this method can't give. The hybrid ran only on its structures, so a level beside a charge of −1 isn't settled here either.", "As the Fermi level rises through the gap, the defect's charge seems to go from +2 to +1, then 0, then −1. (+2/+1) lies 2.18 eV above the valence-band top and 3.74 eV below the conduction-band bottom. (+1/0) lies 4.50 eV above the valence-band top and 1.41 eV below the conduction-band bottom. (0/−1) isn't settled, and came out 4.77 eV above the valence-band top and 1.14 eV below the conduction-band bottom.", "Counting from the valence-band top, the study from r²SCAN's energies, in HSE06's gap of 3.6 eV, has (+1/−1) at 2.67 eV. That puts (+1/−1) 0.91 eV below HSE06's conduction-band bottom. Not all of that study's levels are settled.", "At a charge of +1, it has 3 O at 1.92 to 1.96 Å, and one Ag atom has moved 0.9 Å away from it. At a charge of 0, with one unpaired electron and 73% of the atoms' spin on one N and one O, it has 2 O at 1.86 to 1.88 Å. At a charge of +2, with one unpaired electron and 90% of the atoms' spin on one Cu, it has 3 O at 1.90 to 1.99 Å, and one Ag atom has moved 1.0 Å away from it. At a charge of −1, it has 3 O at 1.88 to 2.19 Å.", "At a charge of −1, DD-RSH-CAM leaves a force of 1.8 eV/Å, net of any in the perfect cell, on an atom, so that state might gain up to some tenths of an eV by relaxing.", "At a charge of −1 at least one starting structure didn't settle, or rearranged the whole cell, and is left out. Where Cu has a partly filled d or f shell, its levels are less sure, since its structures and spins come from semilocal functionals, and a hybrid too can misplace such a shell.", "In the study in r²SCAN, the last hole at a charge of +2 is bound hardly more deeply, if at all, than one that traps itself in the perfect crystal, which gains 0.73 eV with its self-interaction avoided. So it may belong or pass to the host, and that charge may not be stable. In our tests on nine oxides of Zn, Cd or main-group metals, DD-RSH-CAM's gap was always wider than the measured one, by 0.7 eV on average. So this gap may be too wide, and levels may lie nearer one edge or both than is given.", "Another form of this crystal is 4 meV per atom lower, so this one may be unstable to a distortion that this supercell can't hold."], "on_the_method": {"known_error": "This sort of defect wasn't checked systematically, but donors' levels deeper than 0.1 eV were 0.4 eV from measured ones on average, and anion vacancies' 0.2 eV."}}, "run_times": {"this_property": ["Our DFT code, r²SCAN DFPT permittivity and Born charges with their ground state (10 atoms, 128 k-points, further k-points of its own for the field's response): 12 s on 4 vCPUs (AMD EPYC 9R14).", "Our DFT code, RPA@r²SCAN dielectric matrix at one q-point with its ground state (10 atoms, 4 k-points, 1,128 empty bands, 150 eV screening cutoff): 6 s on 16 vCPUs (AMD EPYC).", "Our DFT code, DD-RSH-CAM single point (10 atoms, 108 k-points): 26 s on 16 vCPUs (Intel Xeon).", "Our DFT code, DD-RSH-CAM's screened stand-in single point with band energies (10 atoms, 108 k-points, bands at 1 k-point): 24 s on 16 vCPUs (AMD EPYC).", "Our DFT code, r²SCAN single point (10 atoms, 108 k-points): 4 s on 4 vCPUs (AMD EPYC).", "Our DFT code, HSE06 single point with band energies (10 atoms, 108 k-points, bands at 1 k-point): 16 s on 16 vCPUs (AMD EPYC).", "Our DFT code, r²SCAN single point with band energies (10 atoms, 196 k-points, bands at 4 k-points): 11 s on 4 vCPUs (Intel Xeon).", "Our DFT code, r²SCAN DFPT Γ-point phonons, permittivity and Born charges with their ground state (10 atoms, 128 k-points, further k-points of its own for the field's response): 27 s on 4 vCPUs (AMD EPYC 9R45).", "pydefect, finite-size charge corrections, 14 runs: 2 to 5 s each on 4 vCPUs, summing to 40 s.", "Its runs, timed or not, include those on the perfect crystal, and the semilocal search for the defect's structures."]}}